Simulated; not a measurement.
{"formula": "Na2Pb3I8", "space_group": "C2/m", "property": "orbital make-up of the electronic states", "method": {"name": "r²SCAN+rVV10, with Löwdin's projections of the states", "program": "our DFT code", "known_error": "In our tests on 61 crystals, our DFT code and VASP agreed within 0.05 eV on a centre and 1 point on a share nine times in ten, but another choice of orbitals often changes a share by 10 to 60% of itself, and typically moves a centre by 0.1 eV, or by 0.3 for an early metal's d and 0.7 for a metal's p."}, "notes": ["Our DFT code projects the states on free atoms' orbitals, made orthogonal by Löwdin's method, and our own script averages over energy, so counts and shares are approximate.", "A shell's centre is the mean energy of the middle 80% of its filled states, over all its element's atoms, and its marks are the means around their 10% and 90% points. Its count includes its share of the bonds, so a formally empty shell has one too.", "Energies are from the valence-band top, and states are counted down to −17 eV. A shell may have gaps between its marks, so its centre is a mean and needn't be a level. Weight in a distant band can pull a mark far out, and the centre too.", "The shares of the highest filled and the lowest empty state are means over any states that are degenerate with them. Those within 0.3 eV can differ, since a flatter band nearby can outweigh that state.", "The rest of the states lies in shells that aren't named, such as most elements' outer s, or in no orbital, as between the atoms. Most metals' empty p shells aren't projected on, so their neighbours' counts and shares take in part of that weight.", "These states are calculated without spin–orbit coupling, which would split I 5p and Pb 6p.", "The remaining notes are on the crystal's structure and ground state.", "Without spin–orbit coupling, the gap in r²SCAN+rVV10 of a halide of Tl or Pb is typically about 10% too narrow.", "With spin–orbit coupling a gap in r²SCAN+rVV10 is usually too narrow, so it needn't be nearer the real one than the gap without."], "caution": "The crystal's structure or ground state is in some doubt; see the notes after the results.", "structure": {"cell": {"a": 14.65, "b": 9.187, "c": 7.907, "beta": 90.87}, "sites": [["Na", "4i", 0.2719, 0, 0.9843], ["Pb", "2a", 0, 0, 0], ["Pb", "4h", 0, 0.2534, 0.5], ["I", "4i", 0.1327, 0, 0.3289], ["I", "4i", 0.374, 0, 0.643], ["I", "8j", 0.1309, 0.2401, 0.833]], "relaxed_in": "r²SCAN+rVV10", "starting_structure": "a calculated one from the Alexandria database"}, "values": {"filled_shells": {"Pb 6s": {"electrons_per_atom": 2.0, "centre_eV": -6.75, "lower_mark_eV": -8.5, "upper_mark_eV": -1.2}, "Pb 6p": {"electrons_per_atom": 1.6, "centre_eV": null, "lower_mark_eV": null, "upper_mark_eV": -1.4}, "I 5p": {"electrons_per_atom": 5.4, "centre_eV": -1.33, "lower_mark_eV": -2.6, "upper_mark_eV": -0.4}}, "shares_within_0.3_eV_of_the_valence_band_top_percent": {"I 5p": 86, "Pb 6s": 13, "Pb 6p": 1, "the rest": 1}, "shares_within_0.3_eV_of_the_conduction_band_bottom_percent": {"Pb 6p": 70, "I 5p": 11, "the rest": 19}, "shares_of_the_highest_filled_state_percent": {"I 5p": 85, "Pb 6s": 14, "the rest": 1}, "shares_of_the_lowest_empty_state_percent": {"Pb 6p": 67, "I 5p": 6, "the rest": 27}}, "ground_state": {"method": "r²SCAN+rVV10", "program": "our DFT code", "energy_above_hull_meV_per_atom": 29, "magnetic_order": "none"}, "notes_on_the_results": {"notes": ["Part of Pb 6p lies far down, among the s bands, which pull its lower mark down to −11.1 eV, and can pull its centre too, which comes out at −3.09 eV, so neither is given as a value.", "The remaining notes are on the crystal's structure and ground state.", "The crystal's relaxation moved far from the starting structure."]}, "run_times": {"this_property": ["Our DFT code, r²SCAN+rVV10 single point with density of states (13 atoms, 4×4×4 k-mesh, 7×7×7 k-mesh for the density of states): 71 s on 16 vCPUs (Intel Xeon)."]}}